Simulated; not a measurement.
{"property": "how strain changes a hop's barrier", "host": "α-Al2O3", "formula": "Al2O3", "defect": "an interstitial Ga", "symbol": "Ga_i", "method": "Plane-wave PAW DFT, in a supercell of 190 sites with one k-point away from Γ, Gaussian smearing of 0.01 eV and no symmetry, at 0 K and without vibrations, dispersion or spin–orbit coupling. The starts are the lowest form and the highest saddle of the lowest path for long-range travel that a search with elastic bands had found in r²SCAN, without strain and with an older build. r²SCAN relaxed the atoms to 0.005 eV/Å without strain, and to 0.01 at each strain of the series. The saddle, to twice those forces, came from a minimum-mode search that tested its curvature and order once but not its ends, and was mostly followed by relaxations across that mode and our own Newton steps along it. HSE06 and PBEsol each moved the atoms again, without strain. Each method has its own lattice and elastic constants, and its cutoff's middle is 570 eV in r²SCAN, 510 eV in HSE06 and 510 eV in PBEsol. Each relaxed cell was searched for lower electronic states. A strained one starts from the unstrained structure and magnetic order, so another form may come lower under strain. Dipoles come from the stress less the perfect supercell's, averaged over the defect's own symmetry. Charged formation energies have Kumagai and Oba's correction, with r²SCAN's static permittivity and its slope in the strain. Their dipoles take the band edge's own slope, in place of the program's estimated offset. A barrier is a plain difference of energies.", "known_error": "This kind missed its check against measurements. The main methods missed five measured migration volumes, all small, by 93% of their mean size on average. Only one was in a host with a gap, germanium, where r²SCAN has the right sign but over twice the size. No saddle's anisotropy was checked. A migration volume can depend on the supercell's size, mostly in oxides and Ge. In r²SCAN a larger supercell changed 13 of 77 migration volumes by over 10% and 0.5 Å³, with a median of 19% among those. Ten of them were among the 32 in oxides, and two among the five in Ge.", "definitions": "Strain and stress are positive in tension. The conventional cell's a lies along x and its b in the plane of x and y, and tensors are listed as xx, yy, zz, yz, xz and xy. The elastic dipole is minus the formation energy's slope in the strain, with the atoms' chemical potentials fixed. The relaxation volume is that energy's slope in the pressure, where 1 Å³ is 6.24 meV/GPa. It's the crystal's change of volume at a fixed number of sites. An atom's listed neighbours are only its nearest, and may leave out bonds that are over about a tenth longer. A charged defect's values depend on where its electrons go, and have the Fermi level tied to the valence band's top unless they name the conduction band. Where a strain splits either edge, dipoles and slopes take its mean. The barrier is the saddle's energy over the lowest form's, which needn't lie beside it, and leaves out the defect's formation. The migration dipole is the saddle's less the mean over the lowest form's orientations, and a positive migration volume means that pressure raises the barrier. Under biaxial strain the crystal is a film on the named plane with a free face, and under uniaxial stress a bar along the named direction with free sides, both by linear elasticity. Slopes are for the printed orientation under each equivalent plane or direction. The series takes at each sign the one that lowers the energy most, as if the defect could turn, and does so for the form and the saddle separately, so it gives the easiest copy of this hop, which needn't be enough for long-range travel. The barrier's slopes hold only while a strain splits the lowest form's orientations by less than kT.", "notes": ["Another form lay within 0.15 eV of the lowest, and could fall below it under strain.", "This charge needn't be the stable one at a given Fermi level.", "At a uniaxial strain of +1% in r²SCAN, the lowest form may have changed its form, as an atom moved 0.17 Å and its energy is 16 meV higher than the stresses account for.", "At a biaxial strain of -2% in r²SCAN, the saddle may have changed its form, as an atom moved 0.32 Å."], "host_crystal": {"space_group": "R-3c", "a_b_c_Å": {"r²SCAN": [4.759, 4.759, 12.996], "HSE06": [4.753, 4.753, 12.98], "PBEsol": [4.774, 4.774, 13.014]}, "volume_per_atom_Å3": {"r²SCAN": 8.5, "HSE06": 8.46, "PBEsol": 8.56}, "bulk_modulus_GPa": {"r²SCAN": 255, "HSE06": 258, "PBEsol": 242}, "elastic_constants_in_r²SCAN_GPa": {"C11": 499, "C12": 162, "C13": 119, "C14": 22, "C24": -22, "C33": 503, "C44": 150, "C56": 22, "C66": 168}, "band_gap_eV": {"r²SCAN": 7.15, "HSE06": 8.17, "PBEsol": 6.04}, "gap_under_pressure_meV_per_GPa": {"r²SCAN": 49.6, "HSE06": 51.3, "PBEsol": 49.4}}, "lowest_form": {"charge": 1, "net_spin_μB": 0, "structure_in_r²SCAN": {"point_group_within_0.1_Å": "3", "in_words": "One Ga has 3 O at 1.90 Å, 1 Al at 2.15 Å and 1 Al at 2.43 Å, and lies 0.49 Å from a site of Al, which in the perfect crystal has 6 neighbours at a mean 1.91 Å. One Al lies between the sites, with 6 O at 1.97 to 2.05 Å, 1 Ga at 2.15 Å and 1 Al at 2.42 Å. The host's other largest moves are O by 0.31 Å, O by 0.31 Å and O by 0.31 Å.", "nearest_atoms_Å": ["Al 0.00 0.00 1.07", "Ga 0.00 0.00 -1.07", "O 0.85 -1.31 -2.15", "O 0.71 1.39 -2.15", "O -1.56 -0.08 -2.15", "O 0.81 1.28 2.33", "O -1.52 0.06 2.33", "O 0.70 -1.35 2.33", "O -1.06 -1.61 0.40", "O 1.93 -0.12 0.40", "O -0.86 1.73 0.40", "Al 0.00 0.00 3.50", "Al 0.00 0.00 -3.50"]}, "Bader_charges_and_volumes_in_r²SCAN": "Ga +0.68 e and 10.7 Å³; Al +2.52 e and 3.3 Å³; the perfect host's Al +2.60 e and 3.1 Å³; the perfect host's O -1.73 e and 12.1 Å³", "elastic_dipole_eV": {"r²SCAN": [27.8, 27.8, 51.4, 0.0, 0.0, 0.0], "HSE06": [28.2, 28.2, 50.9, 0.0, 0.0, 0.0], "PBEsol": [25.9, 25.9, 49.5, 0.0, 0.0, 0.0]}, "relaxation_volume_Å3": {"r²SCAN": 22.7, "HSE06": 22.6, "PBEsol": 22.7}, "relaxation_volume_with_the_Fermi_level_at_the_conduction_band_Å3": {"r²SCAN": 30.7, "HSE06": 30.8, "PBEsol": 30.7}}, "saddle": {"charge": 1, "net_spin_μB": 0, "structure_in_r²SCAN": {"point_group_within_0.1_Å": "1", "in_words": "One Ga lies between the sites, with 4 O at 1.88 to 2.04 Å, 1 Al at 2.23 Å and 4 Al at 2.45 to 2.57 Å. One O has 3 Al at 1.85 to 1.97 Å and 1 Ga at 1.95 Å, and lies 0.69 Å from a site of O, which in the perfect crystal has 4 neighbours at a mean 1.91 Å. The host's other largest moves are Al by 0.48 Å, O by 0.45 Å, Al by 0.36 Å and Al by 0.31 Å.", "nearest_atoms_Å": ["O -0.42 -0.36 0.80", "Ga 0.42 0.36 -0.80", "Al 1.31 -0.19 1.42", "O 0.85 1.53 -2.21", "Al -1.21 -1.54 -0.47", "Al -1.10 1.30 1.60", "O 0.39 -1.37 -1.88", "O 2.00 1.22 0.18", "Al -1.58 1.26 -1.21", "Al 1.38 -0.02 -3.03", "Al 1.22 2.81 -0.64"]}, "Bader_charges_and_volumes_in_r²SCAN": "Ga +0.66 e and 10.6 Å³; O -1.64 e and 10.8 Å³", "elastic_dipole_eV": {"r²SCAN": [31.6, 24.1, 51.0, -5.4, -1.7, 0.8], "HSE06": [30.7, 23.5, 50.9, -5.6, -1.8, 1.0], "PBEsol": [32.6, 25.9, 47.2, -3.7, -0.9, 1.1]}, "relaxation_volume_Å3": {"r²SCAN": 22.6, "HSE06": 22.2, "PBEsol": 23.6}, "relaxation_volume_with_the_Fermi_level_at_the_conduction_band_Å3": {"r²SCAN": 30.6, "HSE06": 30.4, "PBEsol": 31.6}}, "hop": {"largest_moves_between_its_ends": "Ga by (-1.6, 1.3, -0.4) Å and Al by (-1.2, -0.2, -0.5) Å", "barrier_eV": {"r²SCAN": 1.84, "HSE06": 1.84, "PBEsol": 1.76}, "migration_dipole_eV": {"r²SCAN": [3.8, -3.7, -0.5, -5.4, -1.7, 0.8], "HSE06": [2.5, -4.7, 0.0, -5.6, -1.8, 1.0], "PBEsol": [6.7, 0.0, -2.3, -3.7, -0.9, 1.1]}, "migration_volume_Å3": {"r²SCAN": -0.1, "HSE06": -0.5, "PBEsol": 0.9}, "slopes_of_the_barrier": {"meV_per_%_of_biaxial_strain": {"(0 0 1)": {"r²SCAN": -3, "HSE06": 23, "PBEsol": -79}}, "meV_per_%_of_strain_under_uniaxial_stress": {"[1 0 0]": {"r²SCAN": -60, "HSE06": -49, "PBEsol": -77}, "[0 1 0]": {"r²SCAN": 41, "HSE06": 50, "PBEsol": 11}, "[1 1 0]": {"r²SCAN": 16, "HSE06": 22, "PBEsol": -16}}}, "classical_rates_with_an_assumed_prefactor_of_1e13_per_s": {"at_400_°C": {"log10_of_hops_per_s": {"r²SCAN": -0.8, "HSE06": -0.8, "PBEsol": -0.1}, "factor_at_1_GPa_of_pressure": {"r²SCAN": 1.0, "HSE06": 1.0, "PBEsol": 0.91}, "range_of_the_methods_in_decades": 0.6}, "at_1000_°C": {"log10_of_hops_per_s": {"r²SCAN": 5.7, "HSE06": 5.7, "PBEsol": 6.0}, "factor_at_1_GPa_of_pressure": {"r²SCAN": 1.0, "HSE06": 1.0, "PBEsol": 0.95}, "range_of_the_methods_in_decades": 0.3}}}, "agreement_of_the_methods": "Each of the defect's volumes and slopes has 3 methods. Of the 9 that aren't close to zero, they differ on the sign of 3 (the migration volume, the biaxial slope for the barrier on (0 0 1) and the uniaxial slope for the barrier on [1 1 0]), and their range is a median 36% of the largest size.", "series_in_r²SCAN": {"hydrostatic_pressure": {"volume_change_%": [-1.5, 0.0, 1.5], "pressure_GPa": [3.96, 0.0, -3.71], "lowest_form": {"mean_distance_from_Ga_to_its_3_nearest_O_Å": [1.892, 1.898, 1.905]}, "saddle": {"mean_distance_from_Ga_to_its_4_nearest_O_Å": [1.966, 1.977, 1.995]}, "barrier_eV": [1.841, 1.837, 1.845]}, "biaxial_strain_on_(0 0 1)": {"strain_%": [-2.0, -1.0, 0.0, 1.0, 2.0], "stress_GPa": [-12.97, -6.27, 0.0, 5.85, 11.31], "volume_change_per_unit_strain": 1.53, "lowest_form": {"mean_distance_from_Ga_to_its_3_nearest_O_Å": [1.884, 1.892, 1.898, 1.905, 1.912]}, "saddle": {"mean_distance_from_Ga_to_its_4_nearest_O_Å": [1.98, 1.966, 1.977, 2.003, 2.028]}, "barrier_eV": [1.987, 1.879, 1.837, 1.854, 1.886]}, "uniaxial_stress_along_[1 0 0]_unless_another_is_named": {"strain_%": [-1.0, 0.0, 1.0], "stress_GPa": [-4.31, 0.0, 4.23], "volume_change_per_unit_strain": 0.54, "lowest_form": {"mean_distance_from_Ga_to_its_3_nearest_O_Å": [1.896, 1.898, 1.915]}, "saddle": {"direction": ["[0 1 0]", null, "[1 0 0]"], "mean_distance_from_Ga_to_its_4_nearest_O_Å": [1.973, 1.977, 1.986]}, "barrier_eV": [1.805, 1.837, 1.785]}}, "run_times": ["r²SCAN relaxation and search for lower states of the perfect supercell, in the DFT code (190 atoms): 118 s on 8 vCPUs (AMD EPYC).", "r²SCAN relaxation and search for lower states, in the DFT code (191 atoms): 342 s on 8 vCPUs (Intel Xeon).", "r²SCAN relaxations and searches for lower states under strain of the perfect supercell, in the DFT code, 4 runs (190 atoms): 194 to 291 s each on 8 vCPUs (AMD EPYC).", "r²SCAN relaxations and searches for lower states under strain, in the DFT code (191 atoms): 2,871 s on 8 vCPUs (Intel Xeon).", "r²SCAN saddle search and search for lower states, in the DFT code (191 atoms): 458 s on 8 vCPUs (AMD EPYC).", "r²SCAN saddle searches and searches for lower states under strain, in the DFT code (191 atoms): 5,371 s on 8 vCPUs (Intel Xeon).", "HSE06 relaxation and search for lower states of the perfect supercell, in the DFT code (190 atoms): 35 s on one H200.", "HSE06 relaxation and search for lower states, in the DFT code (191 atoms): 28 s on one H100.", "HSE06 saddle search and search for lower states, in the DFT code (191 atoms): 32 s on one H100.", "PBEsol relaxation and search for lower states of the perfect supercell, in the DFT code (190 atoms): 55 s on 8 vCPUs (AMD EPYC).", "PBEsol relaxation and search for lower states, in the DFT code (191 atoms): 202 s on 8 vCPUs (Intel Xeon).", "PBEsol saddle search and search for lower states, in the DFT code (191 atoms): 307 s on 8 vCPUs (Intel Xeon)."]}